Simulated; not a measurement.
{"formula": "SrTh(CN2)3", "space_group": "R3", "property": "Bader charges", "method": {"name": "r²SCAN, with Bader's analysis of the density", "program": "our DFT code", "known_error": "In our tests on over 100 crystals, our DFT code's and VASP's mean charges of an element differed by 0.01 e in the median, and by about 0.3 e at most, in perchlorates, where our DFT code's match a calculation with all the electrons."}, "notes": ["A Bader charge is not an oxidation state: in a salt it's usually smaller, and in an alloy it also counts how the atoms share the space.", "Our own script averages the atoms' charges, and gives any maximum of the density on a bond between two like atoms of a non-metal or metalloid to those atoms.", "The values leave out spin–orbit coupling.", "The remaining notes are on the crystal's structure and ground state.", "The gap in r²SCAN is typically 20 to 30% too narrow, by our tests."], "values": {"mean_charges_e": {"Sr": 1.65, "Th": 2.74, "C": 1.8, "N": -1.63}, "mean_basin_volumes_Å3": {"Sr": 19.4, "Th": 20.5, "C": 7.0, "N": 20.3}}, "structure": {"cell": {"a": 6.859, "c": 15.335}, "sites": [["Sr", "3a", 0, 0, 0], ["Th", "3a", 0, 0, 0.3578], ["C", "9b", 0.0374, 0.4171, 0.8511], ["N", "9b", 0.0818, 0.3739, 0.9234], ["N", "9b", 0.1336, 0.3374, 0.1121]], "relaxed_in": "r²SCAN", "starting_structure": "a calculated one from the Alexandria database"}, "ground_state": {"method": "r²SCAN", "program": "our DFT code", "energy_above_hull_meV_per_atom": 50, "magnetic_order": "none"}, "notes_on_the_results": {"notes": ["The basins leave out 12% of the cell, where the density is under 0.001 electrons per bohr³."]}, "run_times": {"this_property": ["Our DFT code, r²SCAN single point with Bader charges (11 atoms, 6×6×6 k-mesh): 25 s on 4 vCPUs (Intel Xeon)."]}}